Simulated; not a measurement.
{"material": "amorphous Al₀.₉Be₀.₁O₀.₈₈N₀.₃₈ on GaN", "family": "amorphous insulators on GaN and silicon carbide", "design": {"channel": "GaN", "host": "Al", "guest": "Be", "share": 0.1, "nitrogen": 0.3}, "what": "one cell of amorphous Al₀.₉Be₀.₁O₀.₈₈N₀.₃₈", "formula": "Al52Be6N22O51", "method": "Quenched from the melt with the learned potential PET-MAD, which also gave the vibrations, and relaxed with its cell in r²SCAN (our DFT code). The gap with vibrations is from one snapshot, so its difference from the gap at rest is noisy. A gap is at Γ. It passes over one filled level for every 20 anions, and up to as many empty ones that are spread over fewer than ten atoms. The optical permittivity is from r²SCAN in VASP.", "check_against_measurements": {"summary": "Barriers for holes were compared with 18 photoemission values from three groups, mostly of simple oxides on GaN. A change of insulator within one group's values was 0.63 eV off, against 1.03 eV for predicting no change, but among the metal oxides alone it was hardly better than predicting no change. Barriers for electrons failed the same check (1.6 eV off, no better than no change), and oxynitrides, the interface's own dipole and the other properties are unchecked.", "properties": {"barrier for holes": {"bar": "missed, with an error in a change of 0.63 eV, where 0.5 was allowed and predicting no change gives 1.03", "least_change_taken_as_resolved": "0.65 eV"}}, "failed": {"barrier for electrons": "an error in a change of 1.63 eV, against a bar of 0.50 and 1.60 for predicting no change"}}, "known_limit": "Against 12 measured cases on GaN and SiC, ten of this method's conduction edges were within about 0.8 eV, as often high as low. MgO's was about 3 eV too low, and that of an oxide of Al and Ti 1.5 eV too high. So a change in the barrier for electrons between insulators was no better than predicting none.", "caveats": ["By our own rule, a cell is partly crystallised if its cations' strongest Bragg peak is over half a perfect crystal's. Glassy ones have 0.15 to 0.4 of it, and some lie between.", "The hybrid's gaps of these glasses can miss those of real films by about 2 eV either way. Silica's is 9.9 eV against a measured 8.9 (Afanas'ev and Stesmans, 2000), and MgO's barriers on GaN are 2.3 eV for holes and 0.1 for electrons, against a measured 1.2 and 2.8 (Supardan and colleagues, 2019)."], "quench_ps": 13.8, "partly_crystallised": false, "gap_ev": {"r2scan": 3.58, "hse06": 4.451, "dielectric_dependent_pbe0": 5.755, "dielectric_dependent_pbe0_with_vibrations": 5.718}, "cations": {"Al": {"anions_around": 4.212, "median_bond_angstrom": 1.828}, "Be": {"anions_around": 3.333, "median_bond_angstrom": 1.612}}, "largest_force_left_ev_angstrom": 0.041, "structure_from_learned_potential": {"lattice_angstrom": [[11.366, 0.0, 0.0], [0.0, 11.366, 0.0], [0.0, 0.0, 11.366]], "sites_fractional": [["O", 0.7721, 0.6963, 0.4199], ["O", 0.6417, 0.8649, 0.3116], ["Al", 0.549, 0.0172, 0.524], ["O", 0.8912, 0.9074, 0.3967], ["O", 0.5541, 0.868, 0.8243], ["Al", 0.5852, 0.3977, 0.7891], ["O", 0.3156, 0.6206, 0.8715], ["Be", 0.3205, 0.0243, 0.4855], ["O", 0.5337, 0.1047, 0.9159], ["Al", 0.4419, 0.556, 0.9398], ["O", 0.3156, 0.5222, 0.3387], ["Al", 0.9072, 0.7244, 0.9894], ["O", 0.8895, 0.1741, 0.696], ["Al", 0.3022, 0.844, 0.8353], ["O", 0.7357, 0.2401, 0.1168], ["Al", 0.1789, 0.233, 0.4938], ["O", 0.4031, 0.2066, 0.7453], ["Al", 0.8066, 0.6409, 0.7482], ["Al", 0.5978, 0.2119, 0.1819], ["O", 0.1624, 0.7876, 0.8879], ["Al", 0.5148, 0.9564, 0.9427], ["Al", 0.0777, 0.3144, 0.7241], ["Al", 0.649, 0.7708, 0.9241], ["Al", 0.9215, 0.3725, 0.5648], ["O", 0.8674, 0.1151, 0.9599], ["O", 0.3381, 0.2959, 0.5132], ["Al", 0.4445, 0.235, 0.4061], ["N", 0.4379, 0.4055, 0.8685], ["N", 0.1273, 0.48, 0.924], ["Al", 0.9247, 0.0187, 0.0704], ["Al", 0.349, 0.8059, 0.1022], ["N", 0.2918, 0.078, 0.175], ["O", 0.5544, 0.6572, 0.9651], ["N", 0.9992, 0.0795, 0.2178], ["O", 0.2479, 0.4008, 0.153], ["N", 0.769, 0.3209, 0.5531], ["O", 0.0236, 0.7037, 0.4449], ["O", 0.5852, 0.6502, 0.243], ["Al", 0.3779, 0.3537, 0.6585], ["Al", 0.6922, 0.5813, 0.3417], ["Al", 0.0305, 0.5407, 0.7991], ["Al", 0.335, 0.0834, 0.688], ["O", 0.7416, 0.776, 0.7916], ["Al", 0.6592, 0.9402, 0.1741], ["Be", 0.1308, 0.1804, 0.9774], ["Al", 0.353, 0.5907, 0.4744], ["Al", 0.9507, 0.1249, 0.8241], ["N", 0.2863, 0.2152, 0.9694], ["O", 0.589, 0.2636, 0.3378], ["N", 0.1288, 0.2792, 0.3506], ["N", 0.1314, 0.8528, 0.2699], ["O", 0.7842, 0.1255, 0.3691], ["N", 0.8638, 0.3712, 0.9745], ["Be", 0.5248, 0.4078, 0.082], ["Al", 0.0688, 0.9114, 0.9095], ["Al", 0.3591, 0.8154, 0.5553], ["O", 0.4203, 0.9706, 0.6108], ["O", 0.5346, 0.3762, 0.6424], ["O", 0.4381, 0.5139, 0.0899], ["O", 0.4495, 0.7188, 0.4553], ["Be", 0.8026, 0.2354, 0.9941], ["N", 0.3633, 0.9081, 0.9762], ["Al", 0.6678, 0.8996, 0.7165], ["N", 0.7098, 0.506, 0.7428], ["Al", 0.0392, 0.8536, 0.4108], ["Al", 0.8734, 0.032, 0.3005], ["Al", 0.6724, 0.6032, 0.1108], ["O", 0.5592, 0.0579, 0.1894], ["Al", 0.7022, 0.2262, 0.4402], ["Al", 0.2417, 0.3779, 0.3091], ["N", 0.9511, 0.4231, 0.7245], ["O", 0.9341, 0.8795, 0.9828], ["Al", 0.7924, 0.3934, 0.1257], ["O", 0.0812, 0.871, 0.5712], ["O", 0.9075, 0.669, 0.6323], ["N", 0.6886, 0.2708, 0.8175], ["O", 0.9192, 0.3494, 0.2255], ["O", 0.9211, 0.4864, 0.449], ["N", 0.2579, 0.6747, 0.1124], ["N", 0.3976, 0.8539, 0.245], ["N", 0.1183, 0.0226, 0.0149], ["Al", 0.663, 0.442, 0.5835], ["O", 0.2494, 0.978, 0.7705], ["Al", 0.3163, 0.5377, 0.1757], ["Al", 0.1746, 0.6396, 0.9703], ["Al", 0.9394, 0.4903, 0.2868], ["Al", 0.743, 0.8498, 0.4363], ["O", 0.8066, 0.9737, 0.1685], ["N", 0.4866, 0.2741, 0.085], ["N", 0.2154, 0.0952, 0.5731], ["O", 0.06, 0.2948, 0.5721], ["O", 0.0212, 0.9882, 0.78], ["Al", 0.0231, 0.3563, 0.9736], ["Al", 0.1246, 0.9907, 0.6611], ["N", 0.4378, 0.0733, 0.4107], ["Al", 0.0321, 0.2419, 0.2292], ["O", 0.038, 0.6845, 0.0576], ["O", 0.2826, 0.8985, 0.4471], ["Al", 0.3311, 0.2542, 0.1362], ["O", 0.7597, 0.7054, 0.0278], ["N", 0.6534, 0.8969, 0.5568], ["O", 0.08, 0.26, 0.0813], ["Al", 0.1109, 0.6983, 0.1952], ["Al", 0.4199, 0.0213, 0.2584], ["O", 0.6242, 0.5155, 0.458], ["O", 0.3649, 0.2851, 0.2887], ["Al", 0.8138, 0.39, 0.8183], ["O", 0.6154, 0.8849, 0.037], ["O", 0.3474, 0.7683, 0.7068], ["Al", 0.2559, 0.3673, 0.8846], ["O", 0.1298, 0.6226, 0.709], ["O", 0.2299, 0.3648, 0.7303], ["O", 0.6234, 0.1496, 0.5563], ["Al", 0.7379, 0.189, 0.6691], ["Be", 0.6449, 0.1363, 0.8426], ["Al", 0.8944, 0.6334, 0.4863], ["Be", 0.2692, 0.8566, 0.3211], ["N", 0.0656, 0.2338, 0.86], ["Al", 0.5147, 0.7681, 0.3188], ["O", 0.6498, 0.4553, 0.0675], ["Al", 0.4466, 0.239, 0.9232], ["N", 0.7918, 0.5355, 0.2226], ["O", 0.36, 0.5194, 0.6146], ["Al", 0.2882, 0.6207, 0.7102], ["Al", 0.0917, 0.7121, 0.5864], ["O", 0.069, 0.5673, 0.2607], ["O", 0.921, 0.6363, 0.86], ["O", 0.6987, 0.0479, 0.7566], ["Al", 0.2798, 0.05, 0.0134], ["O", 0.2442, 0.6908, 0.5335], ["Al", 0.1391, 0.0071, 0.1864]]}, "structure_after_r2scan": {"lattice_angstrom": [[11.392, -0.095, -0.022], [-0.095, 11.357, -0.018], [-0.022, -0.018, 11.321]], "sites_fractional": [["O", 0.773, 0.6986, 0.4184], ["O", 0.6423, 0.8673, 0.3119], ["Al", 0.5497, 0.0166, 0.5244], ["O", 0.8926, 0.9092, 0.3978], ["O", 0.5535, 0.8656, 0.825], ["Al", 0.5849, 0.3981, 0.7876], ["O", 0.3157, 0.6238, 0.8735], ["Be", 0.3222, 0.0235, 0.4868], ["O", 0.5298, 0.1041, 0.9138], ["Al", 0.4408, 0.5561, 0.9393], ["O", 0.3174, 0.5209, 0.3398], ["Al", 0.9073, 0.7237, 0.99], ["O", 0.8877, 0.171, 0.6962], ["Al", 0.3004, 0.8432, 0.8357], ["O", 0.7353, 0.2405, 0.1169], ["Al", 0.1794, 0.2322, 0.4956], ["O", 0.4022, 0.2087, 0.7462], ["Al", 0.806, 0.6423, 0.7482], ["Al", 0.5974, 0.2131, 0.1807], ["O", 0.1607, 0.7877, 0.8889], ["Al", 0.5143, 0.9555, 0.9425], ["Al", 0.0755, 0.3148, 0.7224], ["Al", 0.6496, 0.7715, 0.9249], ["Al", 0.9217, 0.3732, 0.5634], ["O", 0.8694, 0.1145, 0.9611], ["O", 0.3378, 0.2975, 0.5124], ["Al", 0.4469, 0.2354, 0.4079], ["N", 0.4371, 0.407, 0.8652], ["N", 0.1269, 0.4809, 0.9229], ["Al", 0.9272, 0.0176, 0.0706], ["Al", 0.3503, 0.8051, 0.103], ["N", 0.2936, 0.0775, 0.1754], ["O", 0.5554, 0.6562, 0.9677], ["N", 0.0009, 0.0799, 0.2186], ["O", 0.2495, 0.3972, 0.1556], ["N", 0.7697, 0.3209, 0.5531], ["O", 0.0228, 0.7051, 0.4433], ["O", 0.5859, 0.6514, 0.2426], ["Al", 0.378, 0.3563, 0.6594], ["Al", 0.6931, 0.5824, 0.3399], ["Al", 0.0289, 0.5416, 0.7983], ["Al", 0.3359, 0.0833, 0.6889], ["O", 0.7414, 0.7766, 0.7917], ["Al", 0.6599, 0.9427, 0.1747], ["Be", 0.1298, 0.1799, 0.9783], ["Al", 0.3528, 0.5911, 0.4755], ["Al", 0.9504, 0.1244, 0.824], ["N", 0.2849, 0.2147, 0.9692], ["O", 0.5912, 0.2637, 0.3374], ["N", 0.1329, 0.2742, 0.35], ["N", 0.1323, 0.8543, 0.2695], ["O", 0.7843, 0.1237, 0.3694], ["N", 0.8634, 0.3704, 0.974], ["Be", 0.5236, 0.408, 0.0804], ["Al", 0.0687, 0.9116, 0.9095], ["Al", 0.3591, 0.815, 0.5554], ["O", 0.4202, 0.9717, 0.6113], ["O", 0.5345, 0.3768, 0.64], ["O", 0.4362, 0.5131, 0.0893], ["O", 0.4498, 0.7199, 0.4567], ["Be", 0.8066, 0.2332, 0.998], ["N", 0.362, 0.9081, 0.9772], ["Al", 0.6662, 0.8986, 0.7165], ["N", 0.7104, 0.5057, 0.7423], ["Al", 0.0394, 0.8553, 0.4108], ["Al", 0.8745, 0.0325, 0.3008], ["Al", 0.6702, 0.6041, 0.1089], ["O", 0.56, 0.0587, 0.1891], ["Al", 0.7039, 0.2256, 0.4391], ["Al", 0.2478, 0.3735, 0.3125], ["N", 0.9506, 0.4221, 0.7234], ["O", 0.9344, 0.8786, 0.9827], ["Al", 0.7911, 0.3954, 0.1241], ["O", 0.0822, 0.8702, 0.5723], ["O", 0.9072, 0.6689, 0.6326], ["N", 0.6864, 0.2712, 0.8143], ["O", 0.9192, 0.3491, 0.2256], ["O", 0.9205, 0.4877, 0.4489], ["N", 0.2571, 0.6739, 0.1145], ["N", 0.3988, 0.8537, 0.2467], ["N", 0.1178, 0.0238, 0.0158], ["Al", 0.6649, 0.4416, 0.5827], ["O", 0.2493, 0.9774, 0.7711], ["Al", 0.3151, 0.5363, 0.1764], ["Al", 0.1734, 0.6396, 0.9716], ["Al", 0.9381, 0.4906, 0.2865], ["Al", 0.7436, 0.8515, 0.4369], ["O", 0.8077, 0.9741, 0.1677], ["N", 0.4865, 0.2734, 0.0828], ["N", 0.2164, 0.0943, 0.5734], ["O", 0.0582, 0.2939, 0.5702], ["O", 0.0217, 0.9892, 0.7807], ["Al", 0.0222, 0.3567, 0.9741], ["Al", 0.1249, 0.9906, 0.6621], ["N", 0.4386, 0.0735, 0.4118], ["Al", 0.0326, 0.2434, 0.2294], ["O", 0.0377, 0.6848, 0.0582], ["O", 0.283, 0.8977, 0.4482], ["Al", 0.3325, 0.253, 0.1361], ["O", 0.7601, 0.7067, 0.0282], ["N", 0.6518, 0.8963, 0.5565], ["O", 0.0781, 0.26, 0.0809], ["Al", 0.1106, 0.6988, 0.1965], ["Al", 0.4212, 0.0217, 0.2588], ["O", 0.6275, 0.5155, 0.4573], ["O", 0.37, 0.2841, 0.2884], ["Al", 0.8127, 0.3895, 0.8172], ["O", 0.6148, 0.8857, 0.0376], ["O", 0.3447, 0.7687, 0.7065], ["Al", 0.2506, 0.3624, 0.8836], ["O", 0.1293, 0.6228, 0.7084], ["O", 0.2288, 0.3635, 0.7281], ["O", 0.6243, 0.1497, 0.5555], ["Al", 0.7377, 0.1886, 0.6688], ["Be", 0.6408, 0.1372, 0.841], ["Al", 0.8933, 0.6348, 0.4858], ["Be", 0.2699, 0.856, 0.3219], ["N", 0.0663, 0.2356, 0.8598], ["Al", 0.5158, 0.7684, 0.32], ["O", 0.6489, 0.4555, 0.0654], ["Al", 0.4449, 0.2394, 0.9208], ["N", 0.7916, 0.5357, 0.2215], ["O", 0.3604, 0.521, 0.6168], ["Al", 0.287, 0.6198, 0.712], ["Al", 0.0933, 0.7114, 0.5843], ["O", 0.068, 0.567, 0.2598], ["O", 0.9203, 0.6357, 0.8602], ["O", 0.695, 0.0478, 0.757], ["Al", 0.2797, 0.05, 0.0135], ["O", 0.2433, 0.6885, 0.5309], ["Al", 0.1401, 0.0088, 0.188]]}, "run_times": ["r²SCAN and HSE06 on the channel's crystal in our DFT code (4 atoms): 11 s on 16 vCPUs (Intel Xeon).", "melt, quench and vibrations of the glass with PET-MAD, 6 runs (131 atoms): 2,714 to 2,828 s each on 4 vCPUs (AMD EPYC).", "r²SCAN relaxation of the glass in our DFT code, 6 runs (131 atoms): 137 to 775 s each on 16 vCPUs (Intel Xeon).", "levels of the glass in our DFT code, once with HSE06 and twice with dielectric-dependent PBE0, 6 runs (131 atoms): 195 to 457 s each on 16 vCPUs (Intel Xeon).", "melt and quench of the insulator on the channel with PET-MAD, 10 runs (316 atoms): 913 to 2,798 s each on 16 vCPUs (AMD EPYC, Intel Xeon).", "r²SCAN relaxation of the stack in our DFT code, 10 runs (406 atoms): 286 to 985 s each on 16 vCPUs (Intel Xeon)."]}